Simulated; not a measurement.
{"formula": "CdZnSe2", "space_group": "P3m1", "property": "point defect", "of": {"defect": "F on Se's site", "site": ["Se", "1b", "1/3", "2/3", 0.8476]}, "method": {"name": "r²SCAN+rVV10 supercell at one k-point, searched from several starting structures in PBEsol, corrected for its size, and set against HSE06's band edges", "program": "VASP 6.6.1, with our DFT code for the band edges and the permittivity, and pydefect 0.10.1 for the correction"}, "notes": ["Charges from +1 to −1 were calculated, in a supercell of 48 atoms whose images lie 10.7 Å apart. There, at one mean-value k-point, away from Γ, VASP relaxed 14 defect structures with PBEsol, and then, with r²SCAN+rVV10, the best at each charge that the defect held. A relaxation stops, often at its first step in the second functional, once it is predicted to gain under 4 meV more in the first or 8 meV in the second, and that gain is counted. One that runs out of steps may have up to 50 meV left. The size correction (after Kumagai and Oba) uses a static permittivity of 9.5 to 9.7 by axis. Of two sites it is on the one that is lowest at a charge of +1, by 0.29 eV in PBEsol. Its other charges were started only there, and on another site its levels may differ.", "Only the nearest neighbours are listed, so longer bonds may be left out.", "The remaining notes are on the crystal's structure and ground state.", "The gap in r²SCAN+rVV10 is typically 20 to 30% too narrow, by our tests."], "structure": {"cell": {"a": 4.13, "c": 6.857}, "sites": [["Cd", "1a", 0, 0, 0], ["Zn", "1b", "1/3", "2/3", 0.492], ["Se", "1a", 0, 0, 0.3836], ["Se", "1b", "1/3", "2/3", 0.8476]], "relaxed_in": "r²SCAN+rVV10", "starting_structure": "a calculated one from the Open Quantum Materials Database"}, "values": {"host_band_gap_eV": 1.76, "stable_charges": [1, -1], "transition_levels": [{"charges": "+1/-1", "above_valence_band_eV": 1.23, "below_conduction_band_eV": 0.52}], "formation_energy_with_fermi_level_at_valence_band_top_eV": {"+1": -0.24, "0": 1.16, "-1": 2.23}, "formation_energy_with_fermi_level_in_mid_gap_eV": 0.64, "growth_for_these_energies": {"favours_the_defect": "most", "chemical_potentials_from_elements_at_0_K_eV": {"F": -3.83, "Se": -1.45}, "in_equilibrium_with": ["the phases into which the crystal would decompose, in its place", "elemental Cd", "solid CdSe from the Materials Project", "solid ZnSe from the Materials Project", "solid ZnF₂ from the Materials Project"]}, "capture_of_a_carrier": {"charge_before": -1, "captures": "hole", "zero_phonon_line_eV": 1.06, "relaxation_energy_eV": 0.52, "mean_phonon_energy_meV": 21, "huang_rhys_factor": 24.9, "classical_barrier_to_nonradiative_capture_eV": 0.14, "emission_peak_if_radiative_eV": 0.55, "emission_width_at_300_K_eV": 0.4}}, "ground_state": {"method": "r²SCAN+rVV10", "program": "our DFT code", "energy_above_hull_meV_per_atom": 29, "magnetic_order": "none"}, "notes_on_the_results": {"notes": ["Aligned by the mean electrostatic potential, HSE06's valence-band top lies 0.29 eV below r²SCAN+rVV10's, and its conduction-band bottom 0.26 eV above r²SCAN+rVV10's, whose gap is 1.21 eV with the supercell's settings. Unless it is said below, a deep level stays put while those edges move, so its depth changes by that edge's shift.", "The level (+1/−1) takes more than one electron at once (negative U), and there the charge 0 lies 0.17 eV higher.", "At a charge of +1, it has 1 Zn at 2.10 Å and 2 Cd at 2.44 Å, where Se had 1 Zn at 2.44 Å and 3 Cd at 2.60 Å (of which 1 Cd is now 3.05 Å away), and lies 0.3 Å off the site. At a charge of −1, it has 1 Zn at 1.91 Å and 3 Cd at 2.54 to 2.64 Å, where Se had 1 Zn at 2.44 Å and 3 Cd at 2.60 Å, and lies 0.9 Å off the site, and 3 Cd atoms have moved 0.7 Å towards the defect's site.", "These energies put the crystal 29 meV per atom above its competing phases of other formulas, which is within the functional's error, so it is taken as level with them, which narrows the chemical potentials' range or fixes them.", "At a charge of −1 the defect can capture a hole from the valence-band top, which frees 1.06 eV. The atoms then move, by 6.4 amu^½ Å in mass-weighted distance, and give 0.52 eV to phonons, so the emission peaks at 0.55 eV. Of that relaxation, 0.08 eV is the correction for the cell's size, mostly for the ions' polarisation beyond it. The motion and its forces are only those within the cell. By the forces that set off that motion, the phonons' mean energy is 21 meV, and so the Huang–Rhys factor is 25. That makes the band 0.24 eV wide at half its height in the cold, and 0.40 eV at 300 K. The two states' parabolas cross 0.14 eV up, which is the classical barrier to capture without light. Any error in HSE06's gap passes into these energies. This capture is at the level (0/−1), 1.06 eV above the valence-band top and 0.69 eV below the conduction-band bottom. That isn't among the levels above, since the state at a charge of 0 misses being stable by 0.17 eV where it comes nearest. In that state, with one unpaired electron and 69% of the atoms' spin on three Cd, one F and three Se, it has 1 Zn at 2.01 Å and 3 Cd at 2.49 to 2.51 Å, where Se had 1 Zn at 2.44 Å and 3 Cd at 2.60 Å, and lies 0.6 Å off the site. Stiff modes rule the phonons' mean energy, so the Huang–Rhys factor is a lower bound. In our tests in GaN, this method's emission peaks were 0.15 to 0.9 eV too low.", "F₂ is taken as no richer than at 1000 K and 1 bar, and all else is at 0 K. With the Fermi level less than 0.24 eV above the valence-band top its energy is below zero, so it would form until it had pushed the Fermi level back.", "The remaining notes are on the crystal's structure and ground state.", "Another structure of this formula, one built by analogy in space group I-42d, lies 25 meV per atom below the crystal."], "on_the_method": {"known_error": "Twenty donors' levels were 0.15 eV from measured ones on average, but the seven deeper than 0.1 eV were 0.4 off and the worst 1.4; formation energies were 0.5 eV off for Schottky and Frenkel pairs, nearly all in halides, and a like calculation of neutral oxygen vacancies was 0.8 eV off."}}, "run_times": {"this_property": ["Our DFT code, r²SCAN single point, 2 runs (4 atoms): 5 s (144 k-points) and 8 s (450 k-points) on 4 vCPUs (AMD EPYC).", "Our DFT code, r²SCAN single point with band energies, 2 runs (4 atoms, 144 k-points): 7 s (bands at 4 k-points) and 10 s (bands at 82 k-points) on 4 vCPUs (AMD EPYC).", "Our DFT code, HSE06 single point (4 atoms, 196 k-points): 22 s on 16 vCPUs (Intel Xeon).", "Our DFT code, r²SCAN single point with band energies (4 atoms, 240 k-points, bands at 4 k-points): 9 s on 4 vCPUs (Intel Xeon).", "Our DFT code, r²SCAN DFPT Γ-point phonons, permittivity and Born charges with their ground state (4 atoms, 288 k-points, 648-point k-mesh for the density and further k-points of its own for the field's response): 41 s on 16 vCPUs (Intel Xeon).", "pydefect, finite-size charge corrections, 13 runs: 2 to 3 s each on 4 vCPUs (Intel Xeon), summing to 27 s.", "Its runs, timed or not, include those on the perfect crystal, and any on an element, but not those behind its hull of competing phases."]}}